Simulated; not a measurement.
{"title": "Selective deposition: InMe₃ [trimethylindium] on a layer of the inhibitor SiMe₃(NMe₂) [(dimethylamino)trimethylsilane] on amorphous Al₂O₃ with 7.2 OH per nm²", "layer": {"each_molecule_binds_by": "SiMe₃(NMe₂) + H* → SiC₃H₉* + C₂H₇N", "molecules_in_the_full_cell": 3, "molecules_per_nm2": 2.7, "note": "The layer is taken as given here, whether or not it would form and last at a process's temperature."}, "notation": "A star marks what is bound to the surface, and an inhibitor's group is written as its formula in square brackets.", "series": [{"series": "Selective deposition: InMe₃ [trimethylindium] on a layer of SiMe₃(NMe₂) [(dimethylamino)trimethylsilane] on each surface", "what_changes": "the surface"}, {"series": "Selective deposition: each precursor on a layer of SiMe₃(NMe₂) [(dimethylamino)trimethylsilane] on amorphous Al₂O₃ with 7.2 OH per nm²", "what_changes": "the precursor"}, {"series": "Selective deposition: InMe₃ [trimethylindium] on a layer of each inhibitor on amorphous Al₂O₃ with 7.2 OH per nm²", "what_changes": "the inhibitor"}], "method": {"slab": "The slab was cut from a glass that the learned potential PET-MAD-S 1.6 quenched from the melt, and that r²SCAN+rVV10 relaxed to zero stress. Its lower part is held, and carries three split water molecules. That potential placed the water, and annealed the slab, and r²SCAN+rVV10 then chose among several forms. Learned potentials proposed the layer's packing. For this record DFT relaxed all but the 52 held atoms of the slab's 147 (Al₃₆Si₃C₉H₃₈O₆₁), in a periodic cell of 10.36 by 10.70 Å at 90° (1.11 nm²) that is 30 Å high. Those atoms and that height are the full layer's.", "dft": "Plane-wave PAW DFT, with a cutoff of 540 eV (around which the plane waves fade out), the Γ point alone, Gaussian smearing of 0.01 eV and a dipole correction. Each gas is one molecule in a box, at the same cutoff. Structures were converged on r²SCAN+rVV10's own forces, to 0.05 eV/Å, or at worst 0.1, unless a doubt says otherwise, by our optimiser, in which a learned potential only chooses the next point. Each energy is then a single point with a search for lower electronic states, magnetic ones included. The values in HSE06-D3(BJ), optB88-vdW, rev-vdW-DF2 and ωB97M-V are such single points on r²SCAN+rVV10's structures, and not those methods' own minima or saddles.", "search": "The structures were proposed by the potential PET-MAD (PET-MAD-S 1.6, learned from r²SCAN without spin), with D3(BJ) added. For binding, the whole precursor was dropped on the layer from up to 32 starts, and the lowest were briefly annealed with the layer. A reaction's own start counts as bound too, unless the potential's way in to it has a hump that would hinder it. A lower start behind such a hump is noted, or listed as a reaction if it binds by over 1.8 eV. Each search's energies count from the lowest, in DFT, of a few forms of the layer alone, among them any lower one that it had itself made. These reactions were searched, unless a note says otherwise: the sort that is fastest on the clean face and up to two others, at the roomiest places that the layer leaves, and the likeliest of a few sorts of attack on the inhibitor. For each, the precursor was lowered into the layer from up to 32 starts, held with its bonds half made, and annealed. The lowest structures were climbed to saddles, or scanned along those bonds. Where the top was low, the precursor was also drawn back out by stages, to look for a higher point on its way in. DFT then converged the best path's top and its products, but didn't follow the path between them. A saddle has a negative curvature in DFT along the reacting bonds, and may have soft unstable motions besides. Where none was reached, the top is a structure that springs held, without the springs' energy, which can lie above or below the true saddle. Where the way in has a top too, the values are for the one whose free energy at 500 K is estimated to be higher, and each rate takes whichever is higher by its own method and temperature. A second learned potential also annealed some of the best structures, and its structure is used where DFT found that clearly lower. A lower pose or path, or another reaction altogether, may exist.", "warnings": "The optimiser's points go through the program's interface for dynamics, which can warn of a trajectory's energy whenever the search jumps to an unrelated structure. A real change of electronic state at a given structure shows against its single point, and is then listed as a doubt.", "states": "All of these are r²SCAN+rVV10's, unless a key names another method. An atom's number is its place in the cell, and a bonded neighbour is any atom within about 1.3 times the sum of the covalent radii, which at a saddle can be a mere contact. Energies count from the surface before the step, with any arriving gas far away. Atoms' moments are Hirshfeld's. A slab's gap and edges are those of the whole thin slab at its k-points, surface states and underside included, so they aren't the material's own. The dipole is the whole cell's, and is positive where its positive end is on top. The room above a site is the mean distance to the inhibitors' nearest heavy atom from points 1.5, 3 and 4.5 Å above it, each counted up to 6 Å. Positions are those of the precursor and the atoms that hold it, with the vacuum along +z.", "rates": "Rates are by transition-state theory, from each named method's energies on r²SCAN+rVV10's structures, with a value for each temperature. The spread is the range of the methods' logarithms. rev-vdW-DF2 and optB88-vdW are close kin, so their agreement shows little. Gases are ideal, with their translation, rigid rotation, symmetry number and spin. Calculated vibrations are r²SCAN+rVV10's harmonic ones, of the whole molecule and of the surface's light atoms that it engages. A small imaginary one counts as real, and any under 50 cm⁻¹ is raised to that. Estimated vibrations come from a rule of ours, which turns a gas's rigid motions into soft vibrations and is fitted to calculated ones, so their prefactors are only typical ones. On 919 calculated states, most of them outside that fit, it misses the free energy's thermal part by 12% on average (about 13-fold in a rate at 280 °C), and by far more with bulky ligands, so it's shifted to match a like calculated state where there is one. For a bulky precursor that is bonded or reacting on an insulator's layer, that shift instead comes from fits of ours to how tightly its structure is held, made on about 4,000 calculated states. With each face left out in turn, they miss those states' thermal part by 5% on average (about threefold in a rate at 250 °C). They're less sure in the most crowded states, and at a top that is no saddle. Every site is taken to cover 0.2 nm², to match the calculated one, to ignore its neighbours and to trap each molecule that strikes it while it's empty. Desorption follows from that by detailed balance. “At once” marks a constant over kT/h, about 10¹³ s⁻¹, where this theory fails and no spread is given. A reaction's rate is how fast an unreacted site is converted for good, if that were its only reaction. A product can fall back until its by-product leaves, or until a further step uses it up, which is assumed to take a second. Only the time that a site spends unreacted is counted, so a rate can exceed that step's. The rate includes the wait for a molecule, so it can't exceed the collisions, and methods that all reach that limit may still differ on the barrier. Tunnelling, other conformers and a weakly bound molecule's free gliding are left out, so the spread isn't the whole error. These are single steps on an ideal face, and not rates of growth."}, "known_errors": ["This method's transition states missed our check against measurements: r²SCAN+rVV10 put 18 of 19, mostly of small molecules on silicon and metals, lower against the gas than experiments do, and was off by 0.38 eV on average (76% of their mean size, or 3.7 decades in a rate at 250 °C), and rev-vdW-DF2 by 0.30 eV (59%). A second check judged r²SCAN+rVV10's mean errors by pass marks that we fixed beforehand. Its measurements are mostly of small molecules, and its desorptions mostly of weakly bound ones, near 200 K. The 55 free-energy barriers to desorption from metals were 22% off, mostly too high, which passes, but is no better than guessing one value for all (rev-vdW-DF2 was 30% off, mostly too low, and misses). Without Au and Ag r²SCAN+rVV10's error is 32%, which would miss. The 31 on bare oxides and graphite were 18% off, which passes (rev-vdW-DF2 was 29% off, and misses). The 20 prefactors of desorption were 1.5 decades off, mostly too high, which only just passes, but is no better than guessing one value for all. The 16 free-energy barriers to a first reaction on metals were 26% off, mostly too low, which misses (rev-vdW-DF2 was 26% off, mostly too low, and misses). The 14 free-energy barriers to a layer's decomposition on metals were 51% off, mostly too high, which misses, and is no better than guessing one value for all (rev-vdW-DF2 was 50% off, and misses). The worst was four times too high, in a perfect layer that left its fragments no free site, and 3 more layers gave no value. The 10 chances that a precursor reacts at a collision were 4.2 decades off, too high in 8, which misses, and is no better than guessing one value for all (rev-vdW-DF2 was 4.0 decades off, too high in 8, and misses). About half of those references are our estimates from the dose that saturates a face, whereas the calculation is for its best site. The 12 chances that H₂ or CH₄ reacts at a collision with a metal were 1.6 decades off, too high in 12, which passes (rev-vdW-DF2 was 1.0 decades off, too high in 10, and passes). The 43 full layers' densities were 27% off, which misses. On metals the outcome was right for 42 of 43 molecules that react on heating, and 18 of 27 that leave whole, which misses. Another 5 of its slowest cases hadn't ended. No rate was checked for a precursor of Mo, Ru or Hf, on a native oxide, or for any precursor on a layer.", "The layer is one packing in a small periodic cell, on an ideal slab, and a missing molecule repeats in every cell. A real layer has a range of gaps, and boundaries and dirt, and can spread aside to make room. A co-reactant can also change it, as by hydrolysing a silane's remaining ligands. So these numbers don't say whether a real film grows. No barrier in a layer has been checked against a measurement.", "Forty cases on layers were searched again, from another seed and with twice the effort. In r²SCAN+rVV10, 76 bound states moved by 0.06 eV on average (5% of the binding), and three were lower by 0.2 to 0.9 eV. 126 reactions' tops moved by 0.15 eV (13% of their mean distance from the gas's level): 12 were lower by 0.2 to 1.3 eV, and 14 higher by 0.2 to 1.0. So the fastest rate at 250 °C moved over a hundredfold on 17 of 75 faces. Both searches share their potentials and their rules for sites, and can miss the same path.", "Outside the rates, energies are electronic ones, extrapolated to no smearing, with no zero-point, thermal or entropy terms and no spin–orbit coupling. They hold for this slab and coverage, and the slab's size wasn't varied for this case.", "These are calculated steps on ideal slabs, and no forecast of whether or where a film grows, even where the methods agree. A rule that we built on such steps called 22 of 50 published cases of selective deposition rightly (44%), where always saying “no selectivity” gets 25.", "The Al₂O₃ slab isn't in its lowest form. The values here count from the slab as it was prepared, unless they say otherwise."], "doubts": ["This is one patch of 1.1 nm² of one glass, whose sites differ from each other and from other patches'."], "on_the_full_layer": {"the_layer_alone": {"room_above_the_roomiest_site_Å": 3.3, "gap_eV": {"r²SCAN+rVV10": 4.08, "HSE06-D3(BJ)": 4.98}, "band_edges_from_the_vacuum_eV": {"r²SCAN+rVV10": {"highest_filled": -6.45, "lowest_empty": -2.37}, "HSE06-D3(BJ)": {"highest_filled": -7.12, "lowest_empty": -2.15}}, "dipole_e_Å": -0.4}, "binding": {"value": {"quantity": "adsorption energy of the whole precursor, which is negative where it binds", "eV": {"r²SCAN+rVV10": -0.7, "HSE06-D3(BJ)": -0.77, "optB88-vdW": -0.83, "rev-vdW-DF2": -0.6, "ωB97M-V": -0.71}, "agreement": "The slab's 5 methods with dispersion agree on the sign, and span 0.23 eV, or 33% of r²SCAN+rVV10's value."}, "held_by": "no bond or hydrogen bond, going by distances", "shortest_distances_Å": {"its In to an inhibitor's H": 2.7}, "height_of_its_In_above_the_undisturbed_layer's_highest_heavy_atom_Å": 0.4, "bader_charge_of_the_bound_molecule_e": 0.01}, "reactions": [{"sort": "exchange of its Me with the face's O–H", "equation": "O–H* + InMe₃ → O–InMe₂* + CH₄"}, {"sort": "an attack across the Si–O bond that anchors the inhibitor", "equation": "O–[C₃H₉Si]* + InMe₃ → O–InMe₂* + [C₃H₉Si]Me", "outcome": "DFT converged a saddle, which in the learned potential leads from the whole precursor to the products. On the way in between the inhibitors, the potential found no hump that lay above both its own top of the reaction and a level 1.1 eV under the gas.", "values": [{"quantity": "energy of the saddle, from the layer and the gas apart", "eV": {"r²SCAN+rVV10": 1.08, "HSE06-D3(BJ)": 1.19, "optB88-vdW": 1.15, "rev-vdW-DF2": 1.39, "ωB97M-V": 1.01}, "agreement": "The slab's 5 methods with dispersion agree on the sign, and span 0.38 eV, or 35% of r²SCAN+rVV10's value."}, {"quantity": "barrier, from the bound precursor to the saddle", "eV": {"r²SCAN+rVV10": 1.78, "HSE06-D3(BJ)": 1.95, "optB88-vdW": 1.98, "rev-vdW-DF2": 1.99, "ωB97M-V": 1.72}, "agreement": "The slab's 5 methods with dispersion span 0.27 eV, or 15% of r²SCAN+rVV10's value."}, {"quantity": "reaction energy with all the products on the surface, from the layer and the gas apart", "eV": {"r²SCAN+rVV10": -0.18, "HSE06-D3(BJ)": -0.18, "optB88-vdW": -0.29, "rev-vdW-DF2": -0.04, "ωB97M-V": -0.2}, "agreement": "The slab's 5 methods with dispersion agree on the sign, and span 0.25 eV, or 139% of r²SCAN+rVV10's value."}, {"quantity": "reaction energy with its last product in the gas, from the layer and the gas apart", "eV": {"r²SCAN+rVV10": 0.36, "HSE06-D3(BJ)": 0.46, "optB88-vdW": 0.48, "rev-vdW-DF2": 0.46, "ωB97M-V": 0.45}, "agreement": "The slab's 5 methods with dispersion agree on the sign, and span 0.12 eV, or 33% of r²SCAN+rVV10's value."}], "states": [{"state": "the reaction's top", "energy_eV": 1.08, "lengths_Å": {"Si109–C149": 2.25, "In148–O105": 2.17, "Si109–O105": 1.78, "In148–C149": 2.46}, "height_of_its_In_above_the_undisturbed_layer's_highest_heavy_atom_Å": -1.6, "bonded_neighbours_Å": {"O105": "Al75 1.77, Si109 1.78, In148 2.17", "Si109": "O105 1.78, C118 1.89, C114 1.93, C110 1.96, C149 2.25", "In148": "C157 2.14, C153 2.17, C149 2.46, O105 2.17", "C149": "H150 1.09, H151 1.09, H152 1.11, Si109 2.25, In148 2.46"}, "bader_charges_e": {"O105": -1.62, "Si109": 2.95, "In148": 1.42, "C149": -0.55}, "gap_eV": {"r²SCAN+rVV10": 3.0, "HSE06-D3(BJ)": 3.7}, "dipole_e_Å": -0.48}, {"state": "the products on the surface", "energy_eV": -0.18, "lengths_Å": {"Si109–C149": 1.88, "In148–O105": 2.04, "Si109–O105": 4.47, "In148–C149": 3.62}, "height_of_its_In_above_the_undisturbed_layer's_highest_heavy_atom_Å": -2.1, "bonded_neighbours_Å": {"O105": "Al75 1.70, In148 2.04", "Si109": "C118 1.87, C114 1.87, C110 1.88, C149 1.88", "In148": "O105 2.04, C157 2.14, C153 2.16", "C149": "H151 1.09, H152 1.09, H150 1.09, Si109 1.88"}, "bader_charges_e": {"O105": -1.5, "Si109": 2.94, "In148": 1.44, "C149": -0.75}, "gap_eV": {"r²SCAN+rVV10": 3.16, "HSE06-D3(BJ)": 4.06}, "dipole_e_Å": -0.46}, {"state": "the surface without what leaves", "energy_eV": 0.36, "lengths_Å": {"In148–O105": 2.04}, "height_of_its_In_above_the_undisturbed_layer's_highest_heavy_atom_Å": -2.1, "bonded_neighbours_Å": {"O105": "Al75 1.70, In148 2.04", "In148": "O105 2.04, C157 2.15, C153 2.16"}, "bader_charges_e": {"O105": -1.51, "In148": 1.43}, "gap_eV": {"r²SCAN+rVV10": 3.13, "HSE06-D3(BJ)": 4.03}, "dipole_e_Å": -0.44}]}], "not_searched": ["The clean face's reaction InMe₃ → InMe₂* + Me* wasn't searched here.", "The clean face's reaction InMe₃ → InC₂H₆* + CH₃* wasn't searched here."], "rates": {"celsius": [150, 250, 350], "gas_pressure_Pa": 10, "log10_collisions_with_a_site_per_second": [4.3, 4.3, 4.2], "the_whole_molecule": {"vibrations": "estimated", "entropy_of_adsorption_J_per_mol_K_at_250_C_and_1_bar": -159, "desorption": {"log10_prefactor_per_second_at_250_C": 16.3, "arrhenius_activation_energy_eV_at_250_C": {"r²SCAN+rVV10": 0.59, "rev-vdW-DF2": 0.49, "optB88-vdW": 0.72, "HSE06-D3(BJ)": 0.65, "ωB97M-V": 0.6}, "log10_rate_constant_per_second": {"r²SCAN+rVV10": [9.3, 10.7, 11.6], "rev-vdW-DF2": [10.5, 11.6, 12.4], "optB88-vdW": [7.7, 9.4, 10.5], "HSE06-D3(BJ)": [8.5, 10.0, 11.0], "ωB97M-V": [9.2, 10.6, 11.5], "spread": [2.8, 2.2, 1.9]}}, "log10_share_of_sites_taken_if_it_did_not_react": {"r²SCAN+rVV10": [-5.0, -6.4, -7.4], "rev-vdW-DF2": [-6.2, -7.4, -8.1], "optB88-vdW": [-3.4, -5.1, -6.3], "HSE06-D3(BJ)": [-4.2, -5.8, -6.8], "ωB97M-V": [-4.9, -6.3, -7.2], "spread": [2.8, 2.3, 1.8]}}, "reactions": [{"equation": "O–H* + InMe₃ → O–InMe₂* + CH₄"}, {"equation": "O–[C₃H₉Si]* + InMe₃ → O–InMe₂* + [C₃H₉Si]Me, where the inhibitor's group is in square brackets", "vibrations": "estimated", "over_its_transition_state_from_the_bound_molecule": {"log10_prefactor_per_second_at_250_C": 9.2, "log10_rate_constant_per_second": {"r²SCAN+rVV10": [-12.1, -8.0, -5.2], "rev-vdW-DF2": [-14.5, -10.0, -6.9], "optB88-vdW": [-14.4, -9.9, -6.9], "HSE06-D3(BJ)": [-14.1, -9.7, -6.7], "ωB97M-V": [-11.4, -7.4, -4.8], "spread": [3.1, 2.6, 2.1]}}, "log10_rate_per_site_per_second_if_it_were_the_only_reaction": {"r²SCAN+rVV10": [-17.1, -14.4, -12.6], "rev-vdW-DF2": [-20.7, -17.4, -15.1], "optB88-vdW": [-17.9, -15.1, -13.1], "HSE06-D3(BJ)": [-18.4, -15.5, -13.5], "ωB97M-V": [-16.2, -13.7, -12.0], "spread": [4.5, 3.7, 3.1]}}]}}, "on_the_layer_with_one_molecule_missing": {"the_layer_alone": {"room_above_the_roomiest_site_Å": 4.3, "gap_eV": {"r²SCAN+rVV10": 4.16, "HSE06-D3(BJ)": 5.06}, "band_edges_from_the_vacuum_eV": {"r²SCAN+rVV10": {"highest_filled": -6.48, "lowest_empty": -2.32}, "HSE06-D3(BJ)": {"highest_filled": -7.15, "lowest_empty": -2.1}}, "dipole_e_Å": -0.36}, "binding": {"value": {"quantity": "adsorption energy of the whole precursor, which is negative where it binds", "eV": {"r²SCAN+rVV10": -1.32, "HSE06-D3(BJ)": -1.35, "optB88-vdW": -1.36, "rev-vdW-DF2": -1.08}, "agreement": "The slab's 4 methods with dispersion agree on the sign, and span 0.28 eV, or 21% of r²SCAN+rVV10's value."}, "held_by": "bonding of its In to the face's O", "shortest_distances_Å": {"its In to the face's O": 2.29}, "height_of_its_In_above_the_undisturbed_layer's_highest_heavy_atom_Å": -1.4, "bader_charge_of_the_bound_molecule_e": -0.04}, "reactions": [{"sort": "exchange of its Me with the face's O–H", "equation": "O–H* + InMe₃ → O–InMe₂* + CH₄", "outcome": "DFT converged a saddle, which in the learned potential leads from the whole precursor to the products. On the way in between the inhibitors, the potential found no hump that lay above both its own top of the reaction and a level 1.1 eV under the gas.", "values": [{"quantity": "energy of the saddle, from the layer and the gas apart", "eV": {"r²SCAN+rVV10": -0.51, "HSE06-D3(BJ)": -0.46, "optB88-vdW": -0.52, "rev-vdW-DF2": -0.29}, "agreement": "The slab's 4 methods with dispersion agree on the sign, and span 0.23 eV, or 45% of r²SCAN+rVV10's value."}, {"quantity": "barrier, from the bound precursor to the saddle", "eV": {"r²SCAN+rVV10": 0.81, "HSE06-D3(BJ)": 0.89, "optB88-vdW": 0.84, "rev-vdW-DF2": 0.79}, "agreement": "The slab's 4 methods with dispersion span 0.10 eV, or 12% of r²SCAN+rVV10's value."}, {"quantity": "that top less the same reaction's on the clean face, each from its own reactants apart, in its own cell and at its own best site, which needn't be the same one", "eV": {"r²SCAN+rVV10": 0.43, "HSE06-D3(BJ)": 0.37, "optB88-vdW": 0.35, "rev-vdW-DF2": 0.4}, "agreement": "The slab's 4 methods with dispersion agree on the sign, and span 0.08 eV, or 19% of r²SCAN+rVV10's value."}, {"quantity": "reaction energy with all the products on the surface, from the layer and the gas apart", "eV": {"r²SCAN+rVV10": -2.41, "HSE06-D3(BJ)": -2.4, "optB88-vdW": -2.5, "rev-vdW-DF2": -2.14}, "agreement": "The slab's 4 methods with dispersion agree on the sign, and span 0.36 eV, or 15% of r²SCAN+rVV10's value."}, {"quantity": "reaction energy with its last product in the gas, from the layer and the gas apart", "eV": {"r²SCAN+rVV10": -2.11, "HSE06-D3(BJ)": -2.08, "optB88-vdW": -2.11, "rev-vdW-DF2": -1.85}, "agreement": "The slab's 4 methods with dispersion agree on the sign, and span 0.26 eV, or 12% of r²SCAN+rVV10's value."}], "states": [{"state": "the reaction's top", "energy_eV": -0.51, "lengths_Å": {"H104–C137": 1.44, "In136–O82": 3.32, "O82–H104": 1.25, "In136–C137": 2.33, "In136–O107": 2.2}, "height_of_its_In_above_the_undisturbed_layer's_highest_heavy_atom_Å": -1.8, "bonded_neighbours_Å": {"O82": "H104 1.25, Al73 1.81, Al88 1.85", "H104": "O82 1.25", "O107": "H108 0.96, Al73 1.86, In136 2.20", "In136": "C141 2.15, C145 2.16, C137 2.33, O107 2.20", "C137": "H140 1.09, H139 1.09, H138 1.09, In136 2.33"}, "bader_charges_e": {"O82": -1.57, "H104": 0.47, "O107": -1.36, "In136": 1.4, "C137": -0.49}, "gap_eV": {"r²SCAN+rVV10": 4.07, "HSE06-D3(BJ)": 4.86}, "dipole_e_Å": -0.22}, {"state": "the products on the surface", "energy_eV": -2.41, "lengths_Å": {"H104–C137": 1.09, "In136–O82": 2.21, "O82–H104": 7.25, "In136–C137": 6.63, "In136–O107": 2.28}, "height_of_its_In_above_the_undisturbed_layer's_highest_heavy_atom_Å": -2.6, "bonded_neighbours_Å": {"O82": "Al88 1.81, Al73 1.82, In136 2.21", "H104": "C137 1.09", "O107": "H108 0.96, Al73 1.87, In136 2.28", "In136": "C141 2.14, C145 2.14, O82 2.21, O107 2.28", "C137": "H104 1.09, H140 1.09, H138 1.09, H139 1.09"}, "bader_charges_e": {"O82": -1.61, "H104": 0.01, "O107": -1.37, "In136": 1.45, "C137": 0.0}, "gap_eV": {"r²SCAN+rVV10": 4.1, "HSE06-D3(BJ)": 4.9}, "dipole_e_Å": -0.2}, {"state": "the surface without what leaves", "energy_eV": -2.11, "lengths_Å": {"In136–O82": 2.21, "In136–O107": 2.28}, "height_of_its_In_above_the_undisturbed_layer's_highest_heavy_atom_Å": -2.6, "bonded_neighbours_Å": {"O82": "Al88 1.81, Al73 1.82, In136 2.21", "O107": "H108 0.96, Al73 1.87, In136 2.28", "In136": "C141 2.13, C145 2.14, O82 2.21, O107 2.28"}, "bader_charges_e": {"O82": -1.61, "O107": -1.38, "In136": 1.44}, "gap_eV": {"r²SCAN+rVV10": 4.09, "HSE06-D3(BJ)": 4.89}, "dipole_e_Å": -0.2}], "positions_Å": {"the reaction's top": "Al73 2.84 8.33 14.91; O82 1.10 8.03 15.34; Al88 -0.30 7.12 14.54; H104 0.94 8.08 16.58; O107 3.48 8.41 16.66; H108 3.60 7.52 17.00; In136 2.22 9.54 18.07; C137 0.54 7.93 17.96; H138 -0.16 8.63 18.43; H139 1.06 7.37 18.75; H140 -0.11 7.18 17.50; C141 2.85 9.15 20.10; H142 1.97 8.89 20.69; H143 3.33 10.01 20.56; H144 3.54 8.30 20.12; C145 1.87 11.28 16.86; H146 2.74 11.94 16.78; H147 1.54 10.96 15.87; H148 1.06 11.86 17.30"}}, {"sort": "an attack across the Si–O bond that anchors the inhibitor", "equation": "O–[C₃H₉Si]* + InMe₃ → O–InMe₂* + [C₃H₉Si]Me", "outcome": "DFT converged a saddle, which in the learned potential leads from the whole precursor to the products. On the way in between the inhibitors, the potential found no hump that lay above both its own top of the reaction and a level 1.1 eV under the gas.", "values": [{"quantity": "energy of the saddle, from the layer and the gas apart", "eV": {"r²SCAN+rVV10": 2.09, "HSE06-D3(BJ)": 2.35, "optB88-vdW": 1.79, "rev-vdW-DF2": 2.06}, "agreement": "The slab's 4 methods with dispersion agree on the sign, and span 0.56 eV, or 27% of r²SCAN+rVV10's value."}, {"quantity": "barrier, from the bound precursor to the saddle", "eV": {"r²SCAN+rVV10": 3.41, "HSE06-D3(BJ)": 3.7, "optB88-vdW": 3.15, "rev-vdW-DF2": 3.14}, "agreement": "The slab's 4 methods with dispersion span 0.56 eV, or 16% of r²SCAN+rVV10's value."}, {"quantity": "reaction energy with all the products on the surface, from the layer and the gas apart", "eV": {"r²SCAN+rVV10": -0.42, "HSE06-D3(BJ)": -0.38, "optB88-vdW": -0.57, "rev-vdW-DF2": -0.32}, "agreement": "The slab's 4 methods with dispersion agree on the sign, and span 0.25 eV, or 60% of r²SCAN+rVV10's value."}, {"quantity": "reaction energy with its last product in the gas, from the layer and the gas apart", "eV": {"r²SCAN+rVV10": 0.15, "HSE06-D3(BJ)": 0.29, "optB88-vdW": 0.17, "rev-vdW-DF2": 0.18}, "agreement": "The slab's 4 methods with dispersion agree on the sign, and span 0.14 eV, or 93% of r²SCAN+rVV10's value."}], "notes": ["HSE06-D3(BJ)'s values are less sure, since the program warned of the reaction's top (gap may close)."], "states": [{"state": "the reaction's top", "energy_eV": 2.09, "lengths_Å": {"Si123–C137": 2.99, "In136–O103": 2.61, "Si123–O103": 1.75, "In136–C137": 5.11}, "height_of_its_In_above_the_undisturbed_layer's_highest_heavy_atom_Å": -2.5, "bonded_neighbours_Å": {"O103": "Al84 1.75, Si123 1.75", "Si123": "O103 1.75, C132 1.87, C128 1.87, C124 1.88", "In136": "C141 2.15, C145 2.15, O107 2.37, Al84 3.37", "C137": "H139 1.09, H140 1.09, H138 1.09"}, "bader_charges_e": {"O103": -1.66, "Si123": 2.99, "In136": 1.39, "C137": -0.26}, "moments_muB": {"cell": 0.0, "C137": -0.37}, "gap_eV": {"r²SCAN+rVV10": 0.06, "HSE06-D3(BJ)": 0.1}, "dipole_e_Å": -0.58}, {"state": "the products on the surface", "energy_eV": -0.42, "lengths_Å": {"Si123–C137": 1.88, "In136–O103": 2.13, "Si123–O103": 3.7, "In136–C137": 6.11}, "height_of_its_In_above_the_undisturbed_layer's_highest_heavy_atom_Å": -2.3, "bonded_neighbours_Å": {"O103": "Al84 1.72, In136 2.13", "Si123": "C132 1.87, C128 1.87, C137 1.88, C124 1.88", "In136": "O103 2.13, O107 2.59, C141 2.15, C145 2.17", "C137": "H139 1.09, H140 1.09, H138 1.09, Si123 1.88"}, "bader_charges_e": {"O103": -1.51, "Si123": 2.94, "In136": 1.47, "C137": -0.72}, "gap_eV": {"r²SCAN+rVV10": 4.07, "HSE06-D3(BJ)": 4.92}, "dipole_e_Å": -0.39}, {"state": "the surface without what leaves", "energy_eV": 0.15, "lengths_Å": {"In136–O103": 2.11}, "height_of_its_In_above_the_undisturbed_layer's_highest_heavy_atom_Å": -2.3, "bonded_neighbours_Å": {"O103": "Al84 1.72, In136 2.11", "In136": "O103 2.11, C141 2.15, C145 2.16"}, "bader_charges_e": {"O103": -1.51, "In136": 1.46}, "gap_eV": {"r²SCAN+rVV10": 4.05, "HSE06-D3(BJ)": 4.96}, "dipole_e_Å": -0.34}]}], "not_searched": ["The clean face's reaction InMe₃ → InMe₂* + Me* wasn't searched here.", "The clean face's reaction InMe₃ → InC₂H₆* + CH₃* wasn't searched here."], "rates": {"celsius": [150, 250, 350], "gas_pressure_Pa": 10, "log10_collisions_with_a_site_per_second": [4.3, 4.3, 4.2], "the_whole_molecule": {"vibrations": "estimated", "entropy_of_adsorption_J_per_mol_K_at_250_C_and_1_bar": -195, "desorption": {"log10_prefactor_per_second_at_250_C": 18.2, "arrhenius_activation_energy_eV_at_250_C": {"r²SCAN+rVV10": 1.2, "rev-vdW-DF2": 0.96, "optB88-vdW": 1.24, "HSE06-D3(BJ)": 1.23}, "log10_rate_constant_per_second": {"r²SCAN+rVV10": [3.9, 6.7, 8.5], "rev-vdW-DF2": [6.8, 9.0, 10.4], "optB88-vdW": [3.4, 6.3, 8.2], "HSE06-D3(BJ)": [3.6, 6.4, 8.3], "spread": [3.4, 2.7, 2.2]}}, "log10_share_of_sites_taken_if_it_did_not_react": {"r²SCAN+rVV10": [-0.2, -2.4, -4.3], "rev-vdW-DF2": [-2.5, -4.7, -6.2], "optB88-vdW": [-0.1, -2.0, -4.0], "HSE06-D3(BJ)": [-0.1, -2.1, -4.1], "spread": [2.4, 2.7, 2.2]}}, "reactions": [{"equation": "O–H* + InMe₃ → O–InMe₂* + CH₄", "vibrations": "calculated and estimated", "over_its_transition_state_from_the_bound_molecule": {"log10_prefactor_per_second_at_250_C": 11.5, "arrhenius_activation_energy_eV_at_250_C": {"r²SCAN+rVV10": 0.71, "rev-vdW-DF2": 0.69, "optB88-vdW": 0.73, "HSE06-D3(BJ)": 0.78}, "log10_rate_constant_per_second": {"r²SCAN+rVV10": [3.0, 4.7, 5.8], "rev-vdW-DF2": [3.2, 4.8, 5.9], "optB88-vdW": [2.7, 4.4, 5.5], "HSE06-D3(BJ)": [2.1, 3.9, 5.1], "spread": [1.1, 0.9, 0.8]}}, "log10_reverse_rate_constant_per_second": {"r²SCAN+rVV10": [-8.2, -4.2, -1.4], "rev-vdW-DF2": [-7.7, -3.7, -1.1], "optB88-vdW": [-9.1, -4.9, -2.0], "HSE06-D3(BJ)": [-8.6, -4.5, -1.7], "spread": [1.4, 1.2, 0.9]}, "desorption_of_its_by_product": {"log10_rate_constant_per_second": {"r²SCAN+rVV10": ["at once", "at once", "at once"], "rev-vdW-DF2": ["at once", "at once", "at once"], "optB88-vdW": [11.9, 12.6, 13.0], "HSE06-D3(BJ)": [12.7, "at once", "at once"]}}, "log10_chance_that_a_colliding_molecule_reacts_before_it_leaves": {"r²SCAN+rVV10": [-0.9, -2.0, -2.8], "rev-vdW-DF2": [-3.5, -4.2, -4.6], "optB88-vdW": [-0.8, -1.9, -2.7], "HSE06-D3(BJ)": [-1.5, -2.5, -3.1], "spread": [2.7, 2.3, 1.9]}, "log10_rate_per_site_per_second_if_it_were_the_only_reaction": {"r²SCAN+rVV10": [2.9, 2.2, 1.5], "rev-vdW-DF2": [0.8, 0.1, -0.3], "optB88-vdW": [2.6, 2.4, 1.6], "HSE06-D3(BJ)": [2.1, 1.8, 1.1], "spread": [2.1, 2.3, 1.9]}}, {"equation": "O–[C₃H₉Si]* + InMe₃ → O–InMe₂* + [C₃H₉Si]Me, where the inhibitor's group is in square brackets", "vibrations": "estimated", "over_its_transition_state_from_the_bound_molecule": {"log10_prefactor_per_second_at_250_C": 12.1, "log10_rate_constant_per_second": {"r²SCAN+rVV10": [-28.4, -20.7, -15.4], "rev-vdW-DF2": [-25.2, -18.1, -13.2], "optB88-vdW": [-25.3, -18.2, -13.3], "HSE06-D3(BJ)": [-31.8, -23.4, -17.7], "spread": [6.6, 5.3, 4.5]}}, "log10_rate_per_site_per_second_if_it_were_the_only_reaction": {"r²SCAN+rVV10": [-28.6, -23.1, -19.7], "rev-vdW-DF2": [-27.7, -22.8, -19.5], "optB88-vdW": [-25.4, -20.2, -17.3], "HSE06-D3(BJ)": [-31.9, -25.6, -21.8], "spread": [6.5, 5.4, 4.5]}}]}}, "run_times": ["annealing of the layer with the learned potential PET-MAD and D3(BJ), 2 runs (135 to 147 atoms): 353 to 649 s each on 16 vCPUs (AMD EPYC, Intel Xeon).", "search for the precursor's poses on the layer with the learned potential PET-MAD and D3(BJ), 2 runs (148 to 160 atoms): 927 to 947 s each on 16 vCPUs (AMD EPYC, Intel Xeon).", "search for the precursor's reaction in the layer with the learned potential PET-MAD and D3(BJ), 4 runs (148 to 160 atoms): 3,030 to 4,601 s each on 16 vCPUs (AMD EPYC, Intel Xeon).", "r²SCAN+rVV10 relaxation of a molecule in the DFT code, with the learned potential PET-MAD choosing the steps, 4 runs (5 to 17 atoms): 23 to 60 s each on 8 vCPUs (AMD EPYC).", "r²SCAN+rVV10 single point of a molecule in the DFT code, with a search for lower electronic states, 4 runs (5 to 17 atoms): 23 to 52 s each on 8 vCPUs (AMD EPYC, Intel Xeon).", "r²SCAN+rVV10 relaxation, with the learned potential PET-MAD choosing the steps, 20 runs (131 to 160 atoms): 26 to 284 s each on 16 vCPUs (AMD EPYC, Intel Xeon).", "anneals by molecular dynamics, and relaxations with a learned potential, and not DFT, 6 runs (148 to 160 atoms): 163 to 198 s each on one shared H100.", "r²SCAN+rVV10 single point, with a search for lower electronic states, 17 runs (131 to 160 atoms): 51 to 344 s each on 16 vCPUs (AMD EPYC, Intel Xeon).", "r²SCAN+rVV10 search for a saddle in the DFT code, with the learned potential PET-MAD choosing the steps, 6 runs (148 to 160 atoms): 87 to 1,316 s each on 16 vCPUs (AMD EPYC, Intel Xeon).", "rev-vdW-DF2 single point, with a search for lower electronic states, 2 runs (135 to 147 atoms): 52 to 55 s each on 16 vCPUs (AMD EPYC).", "optB88-vdW single point, with a search for lower electronic states, 2 runs (135 to 147 atoms): 37 to 46 s each on 16 vCPUs (AMD EPYC).", "HSE06-D3(BJ) single point, with a search for lower electronic states, 2 runs (135 to 147 atoms): 12 to 17 s each on one H200.", "ωB97M-V single point, with a search for lower electronic states (147 atoms): 23 s on one H200.", "rev-vdW-DF2 single point of a molecule in the DFT code, with a search for lower electronic states, 4 runs (5 to 17 atoms): 16 to 49 s each on 8 vCPUs (AMD EPYC, Intel Xeon).", "optB88-vdW single point of a molecule in the DFT code, with a search for lower electronic states, 4 runs (5 to 17 atoms): 17 to 51 s each on 8 vCPUs (AMD EPYC, Intel Xeon).", "HSE06-D3(BJ) single point of a molecule in the DFT code, with a search for lower electronic states, 4 runs (5 to 17 atoms): 14 to 38 s each on 8 vCPUs (AMD EPYC, Intel Xeon).", "ωB97M-V single point of a molecule in the DFT code, with a search for lower electronic states, 3 runs (5 to 17 atoms): 60 to 87 s each on 8 vCPUs (AMD EPYC).", "rev-vdW-DF2 single points on 7 structures in the DFT code, with a search for lower electronic states, 2 runs (148 to 160 atoms): 766 to 1,006 s each on 16 vCPUs (AMD EPYC, Intel Xeon).", "optB88-vdW single points on 7 structures in the DFT code, with a search for lower electronic states, 2 runs (148 to 160 atoms): 347 to 351 s each on 16 vCPUs (AMD EPYC).", "HSE06-D3(BJ) single points on 7 structures in the DFT code, with a search for lower electronic states, 2 runs (148 to 160 atoms): 2,181 to 2,238 s each on 16 vCPUs (AMD EPYC, Intel Xeon).", "ωB97M-V single points on 7 structures in the DFT code, with a search for lower electronic states (160 atoms): 4,311 s on 16 vCPUs (AMD EPYC).", "r²SCAN+rVV10 force constants by finite differences in the DFT code, 3 runs (135 to 148 atoms): 747 to 849 s each on 16 vCPUs (AMD EPYC, Intel Xeon).", "r²SCAN+rVV10 force constants by finite differences in the DFT code (13 atoms): 1,206 s on 8 vCPUs (Intel Xeon)."]}